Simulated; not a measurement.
{"formula": "Ag2CdSnS4", "space_group": "Pc", "property": "point defect", "of": {"defect": "In on Cd's site"}, "method": {"name": "DD-RSH-CAM supercell at one k-point, with the atoms held where r²SCAN+rVV10 left them after a search in PBEsol, and corrected for its size", "program": "VASP 6.6.1, with our DFT code for the band gap and the permittivities, and pydefect 0.10.1 for the correction", "known_error": "Seventeen donors' levels were 0.19 eV from measured ones on average, but the six deeper than 0.1 eV were 0.4 off and the worst 1.7."}, "notes": ["Charges from +1 to −3 were calculated, in a supercell of 48 atoms whose images lie 9.7 Å apart. There, at one mean-value k-point, away from Γ, VASP relaxed 21 defect structures with PBEsol, and then, with r²SCAN+rVV10, the best at each charge that the defect held. A relaxation stops, often at its first step in the second functional, once it is predicted to gain under 4 meV more in the first or 8 meV in the second, and that gain is counted. One that runs out of steps may have up to 50 meV left. The size correction (after Kumagai and Oba) uses a static permittivity of 9.1 to 9.5 by axis.", "VASP then ran DD-RSH-CAM on six of the defect's structures and on the perfect cell, with the atoms held. Those are the states that were stable in r²SCAN or might become so, and the hybrid hasn't tested any other charge. The valence-band top is the perfect cell's highest level, moved by r²SCAN's step from its k-point to the true top, and the gap of 2.1 eV is DD-RSH-CAM's by our DFT code. These values leave out spin–orbit coupling, which narrows the ground state's gap by 0.02 eV. DD-RSH-CAM's share of exact exchange falls from 100% at short range to 15% at long range, which is the inverse of the crystal's electronic permittivity, and is half way between at 0.4 Å.", "Only the nearest neighbours are listed, so longer bonds may be left out.", "A shallow level's depth isn't the hybrid's own, since the model takes its mass and permittivity from the study in r²SCAN.", "The remaining notes are on the crystal's structure and ground state.", "r²SCAN+rVV10 puts Cu's and Ag's filled d levels too high, so such a compound's gap is typically 0.6 to 1.1 eV too narrow, and can close."], "caution": "Some of these results are doubtful; see the notes after them.", "values": {"host_band_gap_eV": 2.07, "stable_charges": [1, 0], "transition_levels": [{"charges": "+1/0", "above_valence_band_eV": 2.05, "below_conduction_band_eV": 0.02, "kind": "shallow donor"}]}, "structure": {"cell": {"a": 6.73, "b": 7.037, "c": 10.608, "beta": 129.5}, "sites": [["Ag", "2a", 0, 0.1566, 0], ["Ag", "2a", 0.2629, 0.3293, 0.7515], ["Cd", "2a", 0.7474, 0.324, 0.2448], ["Sn", "2a", 0.4981, 0.1742, 0.4981], ["S", "2a", 0.1353, 0.3306, 0.2552], ["S", "2a", 0.3736, 0.1474, 0.9961], ["S", "2a", 0.6271, 0.3324, 0.7421], ["S", "2a", 0.8579, 0.1781, 0.5]], "relaxed_in": "r²SCAN+rVV10", "starting_structure": "a calculated one from the Open Quantum Materials Database"}, "ground_state": {"method": "r²SCAN+rVV10", "program": "our DFT code", "energy_above_hull_meV_per_atom": 6, "magnetic_order": "none"}, "notes_on_the_results": {"notes": ["As the Fermi level rises through the gap, the defect's charge goes from +1 to 0. (+1/0) is shallow: no deeper state of its electron was found, and a hydrogen-like model with a calculated band mass of 0.15 free-electron masses binds it by roughly 0.024 eV. No negative state was found to be stable in the gap (though the crossing (+1/−1) lies only 0.27 eV inside the conduction band).", "Counting from the valence-band top, the study from r²SCAN+rVV10's energies, in HSE06's gap of 1.6 eV, has (+1/0) shallow, about 0.024 eV from the conduction-band bottom by a hydrogen-like model.", "At a charge of +1, it has 4 S at 2.48 Å, where Cd had 4 S at 2.53 Å.", "At a charge of −3 at least one starting structure didn't settle, or rearranged the whole cell, and is left out."]}, "run_times": {"this_property": ["Our DFT code, r²SCAN DFPT permittivity and Born charges with their ground state (16 atoms, 72 k-points, 294-point k-mesh for the density and further k-points of its own for the field's response): 6.6 min on 16 vCPUs (AMD EPYC).", "Our DFT code, RPA@r²SCAN dielectric matrix at one q-point with its ground state (16 atoms, 2 k-points, 1,617 empty bands, 150 eV screening cutoff): 60 s on 16 vCPUs (AMD EPYC).", "Our DFT code, DD-RSH-CAM single point (16 atoms, 54 k-points): 3.0 min on 32 vCPUs (AMD EPYC).", "Our DFT code, r²SCAN single point (16 atoms, 36 k-points): 19 s on 4 vCPUs (AMD EPYC).", "Our DFT code, r²SCAN single point (16 atoms, 96 k-points): 12 s on 16 vCPUs (AMD EPYC).", "Our DFT code, r²SCAN single point with band energies (16 atoms, 72 k-points, bands at 127 k-points): 30 s on 16 vCPUs (AMD EPYC).", "Our DFT code, r²SCAN single point with band energies, 2 runs (16 atoms): 30 s (54 k-points, bands at 4 k-points) and 36 s (72 k-points, bands at 5 k-points) on 4 vCPUs (AMD EPYC).", "Our DFT code, HSE06 single point (16 atoms, 54 k-points): 2.7 min on 32 vCPUs (AMD EPYC).", "Our DFT code, r²SCAN DFPT Γ-point phonons, permittivity and Born charges with their ground state (16 atoms, 72 k-points, 294-point k-mesh for the density and further k-points of its own for the field's response): 7.8 min on 16 vCPUs (AMD EPYC).", "pydefect, finite-size charge corrections, 34 runs: 2 to 3 s each on 4 vCPUs (AMD EPYC), summing to 74 s.", "Its runs, timed or not, include those on the perfect crystal, and the semilocal search for the defect's structures."]}}